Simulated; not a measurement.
{"formula": "YPd4Ga6", "space_group": "P-6m2", "property": "orbital make-up of the electronic states", "method": {"name": "r²SCAN, with Löwdin's projections of the states", "program": "our DFT code", "known_error": "In our tests on 61 crystals, our DFT code and VASP agreed within 0.05 eV on a centre and 1 point on a share nine times in ten, but another choice of orbitals often changes a share by 10 to 60% of itself, and typically moves a centre by 0.1 eV, or by 0.3 for an early metal's d and 0.7 for a metal's p."}, "notes": ["Our DFT code projects the states on free atoms' orbitals, made orthogonal by Löwdin's method, and our own script averages over energy, so counts and shares are approximate.", "A shell's centre is the mean energy of the middle 80% of its filled states, over all its element's atoms, and its marks are the means around their 10% and 90% points. Its count includes its share of the bonds, so a formally empty shell has one too.", "Energies are from the Fermi level, and states are counted down to −12 eV, or −17 for Y 4d, Ga 4s and Ga 4p. A shell may have gaps between its marks, so its centre is a mean and needn't be a level. Weight in a distant band can pull a mark far out, and the centre too.", "Densities of states are of both spins, and are converged to about 5%, except beside narrow peaks and in dips. Those at the Fermi level are averaged over about 0.1 eV, so beside a steep edge they take in its tail.", "The rest of the states lies in shells that aren't named, such as most elements' outer s, or in no orbital, as between the atoms. Most metals' empty p shells aren't projected on, so their neighbours' counts and shares take in part of that weight.", "The d shell of Y is wide enough to take in part of the neighbours' states, so its weight in the filled states and at the Fermi level can be too high."], "values": {"filled_shells": {"Y 4d": {"electrons_per_atom": 1.9, "centre_eV": -2.52, "lower_mark_eV": -6.7, "upper_mark_eV": -0.3}, "Pd 4d": {"electrons_per_atom": 9.3, "centre_eV": -3.79, "lower_mark_eV": -5.5, "upper_mark_eV": -2.2}, "Ga 4s": {"electrons_per_atom": 1.1, "centre_eV": -6.65, "lower_mark_eV": -9.7, "upper_mark_eV": -1.5}, "Ga 4p": {"electrons_per_atom": 2.1, "centre_eV": -3.78, "lower_mark_eV": -8.2, "upper_mark_eV": -0.7}}, "states_at_the_fermi_level_per_eV_per_atom": 0.35, "mean_states_per_eV_per_atom_in_ranges_from_the_fermi_level": {"−1.5 to 0 eV": 0.38, "−0.3 to 0 eV": 0.34, "0 to 0.3 eV": 0.33, "0 to 1.5 eV": 0.32}, "shares_at_the_fermi_level_percent": {"Ga 4p": 45, "Pd 4d": 20, "Y 4d": 16, "Ga 4s": 11, "the rest": 7}, "states_at_the_fermi_level_per_eV_per_atom_of_its_element": {"Y 4d": 0.62, "Pd 4d": 0.19, "Ga 4s": 0.072, "Ga 4p": 0.29}}, "structure": {"cell": {"a": 7.301, "c": 3.993}, "sites": [["Y", "1a", 0, 0, 0], ["Pd", "1c", "1/3", "2/3", 0], ["Pd", "3k", 0.7985, 0.2015, 0.5], ["Ga", "3j", 0.5346, 0.4654, 0], ["Ga", "3k", 0.1971, 0.8029, 0.5]], "relaxed_in": "r²SCAN", "starting_structure": "a calculated one from the Alexandria database"}, "ground_state": {"method": "r²SCAN", "program": "our DFT code", "energy_above_hull_meV_per_atom": 58, "magnetic_order": "none"}, "notes_on_the_results": {"notes": ["Within 1.5 eV of the Fermi level the density of states, per eV and atom and averaged over about 0.1 eV, is highest (0.44) at −1.15 eV. Within 1.5 eV of the Fermi level it is lowest (0.23) at +0.50 eV."]}, "run_times": {"this_property": ["Our DFT code, r²SCAN single point with density of states (11 atoms, 324 k-points, 2,057-point k-mesh for the density of states): 34 s on 16 vCPUs (AMD EPYC)."]}}